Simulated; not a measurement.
{"formula": "NiCu", "space_group": "Cm", "property": "magnetic ground state among collinear orders", "method": {"name": "r²SCAN", "program": "dft", "known_error": "On metals of V to Ni other than oxides and halides in our tests, it told rightly whether a magnet has a net moment or is an antiferromagnet in 82 of 96, made strong magnets' net moments 14% too large on average, and gave moments to 13 of 22 that have no magnetic order. Its competing phases and elements may have used any of our builds. Put on one zero, their energies agreed within 0.13 meV per atom in nine of ten, but about one magnetic run in fifty ended in another state."}, "notes": ["The moments are spins alone, and a site's is that within a sphere whose radius is about 0.4 of its atom's shortest bond.", "A label such as Ni1 counts that element's sites, in the structure's order.", "Plain r²SCAN's moments in the antiferromagnetic metals that we tested were about right where the measured ones are large, but 1 to 2 μB too high where those are about 2 μB or less. Plain r²SCAN also gives moments, small or large, to many metals that have no magnetic order."], "caution": "Some of these results are doubtful; see the notes after them.", "structure": {"cell": {"a": 9.322, "b": 2.478, "c": 5.893, "beta": 105.48}, "sites": [["Ni", "2a", 0, 0, 0], ["Ni", "2a", 0.0546, 0, 0.6107], ["Ni", "2a", 0.3972, 0, 0.2777], ["Cu", "2a", 0.3348, 0, 0.6661], ["Cu", "2a", 0.6703, 0, 0.3323], ["Cu", "2a", 0.7232, 0, 0.9448]], "relaxed_in": "r²SCAN", "starting_structure": "a calculated one from the Alexandria database"}, "values": {"magnetic_order": "antiferromagnetic", "kind_of_order_is_decided_in_this_method": false, "net_moment_μB_per_formula_unit": 0.0, "site_moments_μB": {"Ni1": [0.5, -0.5], "Ni2": [0.47, -0.47], "Ni3": [0.58, -0.58]}, "list_of_orders": [{"order": "the ground state's order (spins opposed in none of the Ni1–Ni3 pairs at 2.44 Å, none of the Ni3–Ni3 pairs at 2.48 Å, none of the Ni1–Ni2 pairs at 2.48 Å and all of the Ni1–Ni3 pairs at 3.63 Å)", "energy_meV_per_magnetic_atom": -1.7}, {"order": "parallel spins", "energy_meV_per_magnetic_atom": 0}, {"order": "spins opposed in none of the Ni1–Ni3 pairs at 2.44 Å, none of the Ni3–Ni3 pairs at 2.48 Å, all of the Ni1–Ni2 pairs at 2.48 Å and none of the Ni1–Ni3 pairs at 3.63 Å", "energy_meV_per_magnetic_atom": 4.4}, {"order": "spins opposed in all of the Ni1–Ni3 pairs at 2.44 Å, none of the Ni3–Ni3 pairs at 2.48 Å, none of the Ni1–Ni2 pairs at 2.48 Å and all of the Ni1–Ni3 pairs at 3.63 Å (0.2 to 0.5 μB on Ni)", "energy_meV_per_magnetic_atom": 10.5}]}, "ground_state": {"method": "r²SCAN", "program": "dft", "energy_above_hull_meV_per_atom": 65}, "notes_on_the_results": {"notes": ["By their coarse meshes of k-points, the list's energies can be several meV off.", "Another structure of this formula, one from the Materials Project in space group R-3m, lies 26 meV per atom below the crystal.", "The magnetic order is undecided, since the lowest states are too close to rank with confidence. One of them has a net moment of 0.4 μB per formula unit, and the values are for another. Spins are parallel out to 3.50 Å, and opposed in all of the Ni1–Ni3 pairs at 3.63 Å and in all of the Ni2–Ni3 pairs at 4.17 Å. The spins form (100) layers 1.2 to 3.3 Å apart, two up and two down.", "This is the lowest state found from 24 collinear starts. The list's distances and energies, per Ni, are from rougher runs with fewer k-points, on the structure relaxed from parallel spins. With the full k-points, and relaxed only where that promised a gain, this state lies 1.8 meV per Ni below parallel spins. Relaxing this order promised next to no gain, so its structure is the one to which the parallel start relaxed. The list leaves out further states, from +4.5 up."]}}